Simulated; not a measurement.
{"formula": "Ti2Fe4Ga3", "space_group": "P-3m1", "property": "plasma frequency and Fermi velocity", "method": {"name": "r²SCAN", "program": "The DFT code and BoltzTraP2 26.3.1", "known_error": "In our tests on 28 metals, its plasma frequencies missed the measured ones by 13% in the median and were mostly too high, most of all in the magnets Fe and FeSn, at 1.7 and 2.6 times the measured."}, "notes": ["BoltzTraP2 interpolated the bands from 1938 irreducible k-points. The sums over the Fermi surface are at 300 K, without spin–orbit coupling, averaged over magnetic domains. The plasma frequency is Drude's, unscreened. All electrons are taken to have one mean free path λ, which isn't calculated. Correlations that make electrons heavier are left out.", "These are the figures of the magnetic order that is given, and can change much with that order.", "The remaining notes are on the crystal's structure and ground state.", "r²SCAN puts the magnetic metals Cr, Fe and Co too low in energy beside many of their compounds, so one that has been made can seem unstable, most of all where that element is among its competing phases.", "r²SCAN can give a metal moments that are too large, or that the real one lacks, and can choose the wrong order."], "caution": "The crystal's structure or ground state is in some doubt; see the notes after the results.", "values": {"plasma_frequency_eV": 2.29, "rms_fermi_velocity_1e5_m_per_s": 2.3, "resistivity_times_mean_free_path_1e-16_ohm_m2": 23.6, "lowest_plasma_frequency_eV": 2.15, "highest_plasma_frequency_eV": 2.35, "resistivity_times_mean_free_path_along_best_axis_1e-16_ohm_m2": 22.6, "resistivity_times_mean_free_path_along_worst_axis_1e-16_ohm_m2": 25.7}, "structure": {"cell": {"a": 4.205, "c": 7.709}, "sites": [["Ti", "2d", "1/3", "2/3", 0.2142], ["Fe", "2c", 0, 0, 0.3443], ["Fe", "2d", "1/3", "2/3", 0.8969], ["Ga", "1a", 0, 0, 0], ["Ga", "2d", "1/3", "2/3", 0.5787]], "relaxed_in": "r²SCAN", "starting_structure": "a calculated one from the Alexandria database"}, "ground_state": {"method": "r²SCAN", "program": "dft", "energy_above_hull_meV_per_atom": 101, "magnetic_order": "antiferromagnetic"}, "notes_on_the_results": {"notes": ["The plasma frequency is 2.35 eV in the ab plane and 2.15 along c, with a root mean square of 2.29. On their own k-mesh, these sums have 0.50 states per eV and atom at the Fermi level.", "The resistivity times λ is 22.6 × 10⁻¹⁶ Ω m² in the ab plane and 25.7 along c, with a harmonic mean of 23.6.", "The remaining notes are on the crystal's structure and ground state.", "In its magnetic order, a distortion strains the crystal by up to 0.8% and shifts atoms by up to 0.08 Å, which is averaged out in the structure that is given."]}, "run_times": {"this_property": ["r²SCAN single point with band energies, 12 runs (18 atoms, 576 k-points, spin-polarised): from 58 s (bands at 112 k-points) to 1.9 min (bands at 320 k-points) on 16 vCPUs (AMD EPYC), summing to 17 min.", "BoltzTraP2, band interpolation and Boltzmann transport, 4 runs (18 atoms, 16 bands): from 5 s (112 irreducible k-points) to 18 s (1,938 irreducible k-points) on 4 vCPUs (Intel Xeon), summing to 36 s.", "Together these used 4.6 vCPU-hours."]}}